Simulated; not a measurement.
{"formula": "SrGd2O4", "space_group": "Pnma", "property": "altermagnetism and spin splitting", "method": {"name": "r²SCAN", "program": "dft", "known_error": "Its classing of a given order agreed with a second analysis for all 137 antiferromagnets in our tests, so it is as sure as the calculated order and structure."}, "notes": ["These values belong to the calculated collinear order, which may well not be the real one, and another order would have others.", "The remaining notes are on the crystal's structure and ground state.", "The gap in r²SCAN is typically 20 to 30% too narrow, by our tests.", "r²SCAN can choose the wrong magnetic order, or give one to a crystal that really has none."], "structure": {"cell": {"a": 10.131, "b": 3.47, "c": 12.054}, "sites": [["Sr", "4c", 0.2508, 0.25, 0.1487], ["Gd", "4c", 0.4176, 0.25, 0.3888], ["Gd", "4c", 0.4255, 0.25, 0.8875], ["O", "4c", 0.009, 0.25, 0.2841], ["O", "4c", 0.1302, 0.25, 0.5185], ["O", "4c", 0.2146, 0.25, 0.8195], ["O", "4c", 0.4273, 0.25, 0.5794]], "relaxed_in": "r²SCAN", "starting_structure": "a measured one from the Crystallography Open Database"}, "values": {"is_altermagnet": false, "largest_spin_moment_within_a_sphere_μB": 6.85, "best_other_order_less_best_altermagnet_meV_per_magnetic_atom": -1.7}, "measured": ["Measured: ordered moment 6.8 μB (for Gd, 1.6 K, powder neutron diffraction)."], "ground_state": {"method": "r²SCAN", "program": "dft", "energy_above_hull_meV_per_atom": 0, "magnetic_order": "antiferromagnetic"}, "notes_on_the_results": {"notes": ["In the calculated order, spins are parallel out to 3.47 Å, and opposed in all of the Gd2–Gd2 pairs at 3.56 Å and in all of the Gd1–Gd1 pairs at 3.60 Å. An element's sites are numbered as they come in the structure. The real crystal's pattern can be another.", "It isn't an altermagnet, since an inversion takes one spin's atoms to the other's, which makes the two spins' bands the same at every k-point. Of the orders that were searched, the best altermagnet lies 1.7 meV per Gd higher. That compares the best order of each sort on the structure and k-points of the search's rougher runs, and so leaves out what each gains by relaxing."]}}